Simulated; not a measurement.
{"material": "amorphous Hf₀.₈Sr₀.₂O₁.₃₁N₀.₃₃ on 4H-SiC", "family": "amorphous insulators on GaN and silicon carbide", "design": {"channel": "4H-SiC", "host": "Hf", "guest": "Sr", "share": 0.2, "nitrogen": 0.2}, "what": "one periodic stack of amorphous Hf₀.₈Sr₀.₂O₁.₃₁N₀.₃₃ and 4H-SiC(0001), with two interfaces", "formula": "Hf29Sr7C120H24N14O56Si120", "method": "Quenched from the melt with the learned potential PET-MAD, and partly relaxed in r²SCAN with the channel's inner planes held. The barriers use this stack's line-up, HSE06 edges for the channel, and dielectric-dependent PBE0 edges for the vibrating glass. The channel is two mirrored halves, whose backs are capped with hydrogen and face each other across a gap.", "check_against_measurements": {"summary": "Barriers for holes were compared with 18 photoemission values from three groups, mostly of simple oxides on GaN. A change of insulator within one group's values was 0.63 eV off, against 1.03 eV for predicting no change, but among the metal oxides alone it was hardly better than predicting no change. Barriers for electrons failed the same check (1.6 eV off, no better than no change), and oxynitrides, the interface's own dipole and the other properties are unchecked.", "properties": {"barrier for holes": {"bar": "missed, with an error in a change of 0.63 eV, where 0.5 was allowed and predicting no change gives 1.03", "least_change_taken_as_resolved": "0.65 eV"}}, "failed": {"barrier for electrons": "an error in a change of 1.63 eV, against a bar of 0.50 and 1.60 for predicting no change"}}, "known_limit": "Against 12 measured cases on GaN and SiC, ten of this method's conduction edges were within about 0.8 eV, as often high as low. MgO's was about 3 eV too low, and that of an oxide of Al and Ti 1.5 eV too high. So a change in the barrier for electrons between insulators was no better than predicting none.", "caveats": ["By our own rule, a cell is partly crystallised if its cations' strongest Bragg peak is over half a perfect crystal's. Glassy ones have 0.15 to 0.4 of it, and some lie between.", "The hybrid's gaps of these glasses can miss those of real films by about 2 eV either way. Silica's is 9.9 eV against a measured 8.9 (Afanas'ev and Stesmans, 2000), and MgO's barriers on GaN are 2.3 eV for holes and 0.1 for electrons, against a measured 1.2 and 2.8 (Supardan and colleagues, 2019)."], "against_photoemission": "This very pair wasn't compared. In the check's HfO₂ on 4H-SiC, the insulator's conduction edge over the channel's valence edge is 0.23 eV above one group's measured value, and the barrier for holes is 0.57 eV above one group's measured value. Nitrogen moves the valence edge, and this design may miss by another amount.", "quench_ps": 13.8, "partly_crystallised": false, "strongest_bragg_peak_of_the_cations": 0.356, "barriers_ev": {"electrons": 0.458, "holes": 1.092}, "r2scan_gap_at_one_k_point_ev": 1.54, "largest_force_left_ev_angstrom": 0.064, "structure_from_learned_potential": {"lattice_angstrom": [[9.228, 5.328, 0.0], [-9.228, 5.328, 0.0], [0.0, 0.0, 45.276]], "sites_fractional": [["Si", 0.0045, 0.5048, 0.6069], ["Si", 0.1693, 0.833, 0.605], ["Si", 0.0036, 0.0047, 0.6029], ["Si", 0.1683, 0.336, 0.6057], ["Si", 0.3367, 0.671, 0.6054], ["Si", 0.3367, 0.1722, 0.6048], ["Si", 0.5028, 0.5019, 0.606], ["Si", 0.6711, 0.8371, 0.6027], ["Si", 0.5016, 0.0032, 0.607], ["Si", 0.6722, 0.3363, 0.6075], ["Si", 0.8358, 0.6674, 0.6053], ["Si", 0.8366, 0.1646, 0.6076], ["C", 0.1711, 0.6695, 0.5914], ["C", 0.3355, 0.003, 0.5922], ["C", 0.1717, 0.1719, 0.5906], ["C", 0.3363, 0.5035, 0.5922], ["C", 0.5023, 0.8376, 0.5917], ["C", 0.5047, 0.3362, 0.5922], ["C", 0.6684, 0.6678, 0.5913], ["C", 0.8357, 0.0028, 0.5902], ["C", 0.6698, 0.1678, 0.5936], ["C", 0.8356, 0.5009, 0.5919], ["C", 0.0031, 0.8341, 0.5915], ["C", 0.0002, 0.3335, 0.5928], ["Si", 0.1672, 0.6669, 0.5497], ["Si", 0.3338, 0.0006, 0.5499], ["Si", 0.1679, 0.1681, 0.5493], ["Si", 0.3337, 0.5006, 0.55], ["Si", 0.5, 0.8343, 0.5497], ["Si", 0.501, 0.334, 0.55], ["Si", 0.6667, 0.6663, 0.5495], ["Si", 0.8336, 0.0011, 0.5491], ["Si", 0.6675, 0.1671, 0.5507], ["Si", 0.8334, 0.4996, 0.5502], ["Si", 0.0005, 0.8328, 0.5496], ["Si", 0.9994, 0.333, 0.5505], ["C", 0.1667, 0.5, 0.5359], ["C", 0.3333, 0.8333, 0.5359], ["C", 0.1667, 1.0, 0.5359], ["C", 0.3333, 0.3333, 0.5359], ["C", 0.5, 0.6667, 0.5359], ["C", 0.5, 0.1667, 0.5359], ["C", 0.6667, 0.5, 0.5359], ["C", 0.8333, 0.8333, 0.5359], ["C", 0.6667, 1.0, 0.5359], ["C", 0.8333, 0.3333, 0.5359], ["C", 0.0, 0.6667, 0.5359], ["C", 0.0, 0.1667, 0.5359], ["Si", 0.1667, 0.5, 0.494], ["Si", 0.3333, 0.8333, 0.494], ["Si", 0.1667, 1.0, 0.494], ["Si", 0.3333, 0.3333, 0.494], ["Si", 0.5, 0.6667, 0.494], ["Si", 0.5, 0.1667, 0.494], ["Si", 0.6667, 0.5, 0.494], ["Si", 0.8333, 0.8333, 0.494], ["Si", 0.6667, 1.0, 0.494], ["Si", 0.8333, 0.3333, 0.494], ["Si", 0.0, 0.6667, 0.494], ["Si", 0.0, 0.1667, 0.494], ["C", 0.1667, 0.6667, 0.4801], ["C", 0.3333, 0.0, 0.4801], ["C", 0.1667, 0.1667, 0.4801], ["C", 0.3333, 0.5, 0.4801], ["C", 0.5, 0.8333, 0.4801], ["C", 0.5, 0.3333, 0.4801], ["C", 0.6667, 0.6667, 0.4801], ["C", 0.8333, 0.0, 0.4801], ["C", 0.6667, 0.1667, 0.4801], ["C", 0.8333, 0.5, 0.4801], ["C", 0.0, 0.8333, 0.4801], ["C", 0.0, 0.3333, 0.4801], ["Si", 0.1667, 0.6667, 0.4384], ["Si", 0.3333, 0.0, 0.4384], ["Si", 0.1667, 0.1667, 0.4384], ["Si", 0.3333, 0.5, 0.4384], ["Si", 0.5, 0.8333, 0.4384], ["Si", 0.5, 0.3333, 0.4384], ["Si", 0.6667, 0.6667, 0.4384], ["Si", 0.8333, 0.0, 0.4384], ["Si", 0.6667, 0.1667, 0.4384], ["Si", 0.8333, 0.5, 0.4384], ["Si", 0.0, 0.8333, 0.4384], ["Si", 0.0, 0.3333, 0.4384], ["C", 1.0, 0.5, 0.4247], ["C", 0.1667, 0.8333, 0.4247], ["C", 0.0, 0.0, 0.4247], ["C", 0.1667, 0.3333, 0.4247], ["C", 0.3333, 0.6667, 0.4247], ["C", 0.3333, 0.1667, 0.4247], ["C", 0.5, 0.5, 0.4247], ["C", 0.6667, 0.8333, 0.4247], ["C", 0.5, 1.0, 0.4247], ["C", 0.6667, 0.3333, 0.4247], ["C", 0.8333, 0.6667, 0.4247], ["C", 0.8333, 0.1667, 0.4247], ["Si", 1.0, 0.5, 0.3828], ["Si", 0.1667, 0.8333, 0.3828], ["Si", 0.0, 0.0, 0.3828], ["Si", 0.1667, 0.3333, 0.3828], ["Si", 0.3333, 0.6667, 0.3828], ["Si", 0.3333, 0.1667, 0.3828], ["Si", 0.5, 0.5, 0.3828], ["Si", 0.6667, 0.8333, 0.3828], ["Si", 0.5, 1.0, 0.3828], ["Si", 0.6667, 0.3333, 0.3828], ["Si", 0.8333, 0.6667, 0.3828], ["Si", 0.8333, 0.1667, 0.3828], ["C", 0.1667, 0.6667, 0.3689], ["C", 0.3333, 0.0, 0.3689], ["C", 0.1667, 0.1667, 0.3689], ["C", 0.3333, 0.5, 0.3689], ["C", 0.5, 0.8333, 0.3689], ["C", 0.5, 0.3333, 0.3689], ["C", 0.6667, 0.6667, 0.3689], ["C", 0.8333, 0.0, 0.3689], ["C", 0.6667, 0.1667, 0.3689], ["C", 0.8333, 0.5, 0.3689], ["C", 0.0, 0.8333, 0.3689], ["C", 0.0, 0.3333, 0.3689], ["H", 0.1667, 0.6667, 0.3453], ["H", 0.3333, 0.0, 0.3453], ["H", 0.1667, 0.1667, 0.3453], ["H", 0.3333, 0.5, 0.3453], ["H", 0.5, 0.8333, 0.3453], ["H", 0.5, 0.3333, 0.3453], ["H", 0.6667, 0.6667, 0.3453], ["H", 0.8333, 0.0, 0.3453], ["H", 0.6667, 0.1667, 0.3453], ["H", 0.8333, 0.5, 0.3453], ["H", 0.0, 0.8333, 0.3453], ["H", 0.0, 0.3333, 0.3453], ["Si", 0.9967, 0.4996, 0.0009], ["Si", 0.1637, 0.8304, 0.0011], ["Si", 0.9992, 0.0006, 0.9968], ["Si", 0.1633, 0.3323, 0.0008], ["Si", 0.3249, 0.6622, 0.0001], ["Si", 0.3317, 0.169, 0.0005], ["Si", 0.4973, 0.5006, 0.9983], ["Si", 0.6654, 0.8356, 0.9991], ["Si", 0.4981, 0.0006, 0.0083], ["Si", 0.6638, 0.3386, 0.9988], ["Si", 0.8307, 0.667, 0.9996], ["Si", 0.8328, 0.1664, 0.9984], ["C", 0.1641, 0.6658, 0.0148], ["C", 0.3307, 0.0003, 0.0141], ["C", 0.1642, 0.1662, 0.0138], ["C", 0.3316, 0.5001, 0.0139], ["C", 0.4956, 0.8313, 0.0138], ["C", 0.4986, 0.3355, 0.0138], ["C", 0.6643, 0.6675, 0.013], ["C", 0.8318, 0.9998, 0.0129], ["C", 0.6651, 0.1698, 0.0132], ["C", 0.8303, 0.5006, 0.0137], ["C", 0.9976, 0.8327, 0.0136], ["C", 0.9973, 0.3328, 0.0142], ["Si", 0.1658, 0.6658, 0.056], ["Si", 0.3322, 0.0002, 0.0566], ["Si", 0.1657, 0.1666, 0.0553], ["Si", 0.333, 0.4996, 0.0555], ["Si", 0.4994, 0.8321, 0.0563], ["Si", 0.5, 0.3347, 0.0554], ["Si", 0.6668, 0.6669, 0.055], ["Si", 0.834, 1.0, 0.0547], ["Si", 0.6674, 0.1683, 0.056], ["Si", 0.8327, 0.5005, 0.0555], ["Si", 0.9987, 0.833, 0.0552], ["Si", 0.9998, 0.3329, 0.0556], ["C", 0.1667, 0.5, 0.0694], ["C", 0.3333, 0.8333, 0.0694], ["C", 0.1667, 1.0, 0.0694], ["C", 0.3333, 0.3333, 0.0694], ["C", 0.5, 0.6667, 0.0694], ["C", 0.5, 0.1667, 0.0694], ["C", 0.6667, 0.5, 0.0694], ["C", 0.8333, 0.8333, 0.0694], ["C", 0.6667, 1.0, 0.0694], ["C", 0.8333, 0.3333, 0.0694], ["C", 0.0, 0.6667, 0.0694], ["C", 0.0, 0.1667, 0.0694], ["Si", 0.1667, 0.5, 0.1112], ["Si", 0.3333, 0.8333, 0.1112], ["Si", 0.1667, 1.0, 0.1112], ["Si", 0.3333, 0.3333, 0.1112], ["Si", 0.5, 0.6667, 0.1112], ["Si", 0.5, 0.1667, 0.1112], ["Si", 0.6667, 0.5, 0.1112], ["Si", 0.8333, 0.8333, 0.1112], ["Si", 0.6667, 1.0, 0.1112], ["Si", 0.8333, 0.3333, 0.1112], ["Si", 0.0, 0.6667, 0.1112], ["Si", 0.0, 0.1667, 0.1112], ["C", 0.1667, 0.6667, 0.1252], ["C", 0.3333, 0.0, 0.1252], ["C", 0.1667, 0.1667, 0.1252], ["C", 0.3333, 0.5, 0.1252], ["C", 0.5, 0.8333, 0.1252], ["C", 0.5, 0.3333, 0.1252], ["C", 0.6667, 0.6667, 0.1252], ["C", 0.8333, 0.0, 0.1252], ["C", 0.6667, 0.1667, 0.1252], ["C", 0.8333, 0.5, 0.1252], ["C", 0.0, 0.8333, 0.1252], ["C", 0.0, 0.3333, 0.1252], ["Si", 0.1667, 0.6667, 0.1668], ["Si", 0.3333, 0.0, 0.1668], ["Si", 0.1667, 0.1667, 0.1668], ["Si", 0.3333, 0.5, 0.1668], ["Si", 0.5, 0.8333, 0.1668], ["Si", 0.5, 0.3333, 0.1668], ["Si", 0.6667, 0.6667, 0.1668], ["Si", 0.8333, 0.0, 0.1668], ["Si", 0.6667, 0.1667, 0.1668], ["Si", 0.8333, 0.5, 0.1668], ["Si", 0.0, 0.8333, 0.1668], ["Si", 0.0, 0.3333, 0.1668], ["C", 1.0, 0.5, 0.1806], ["C", 0.1667, 0.8333, 0.1806], ["C", 0.0, 0.0, 0.1806], ["C", 0.1667, 0.3333, 0.1806], ["C", 0.3333, 0.6667, 0.1806], ["C", 0.3333, 0.1667, 0.1806], ["C", 0.5, 0.5, 0.1806], ["C", 0.6667, 0.8333, 0.1806], ["C", 0.5, 1.0, 0.1806], ["C", 0.6667, 0.3333, 0.1806], ["C", 0.8333, 0.6667, 0.1806], ["C", 0.8333, 0.1667, 0.1806], ["Si", 1.0, 0.5, 0.2224], ["Si", 0.1667, 0.8333, 0.2224], ["Si", 0.0, 0.0, 0.2224], ["Si", 0.1667, 0.3333, 0.2224], ["Si", 0.3333, 0.6667, 0.2224], ["Si", 0.3333, 0.1667, 0.2224], ["Si", 0.5, 0.5, 0.2224], ["Si", 0.6667, 0.8333, 0.2224], ["Si", 0.5, 1.0, 0.2224], ["Si", 0.6667, 0.3333, 0.2224], ["Si", 0.8333, 0.6667, 0.2224], ["Si", 0.8333, 0.1667, 0.2224], ["C", 0.1667, 0.6667, 0.2364], ["C", 0.3333, 0.0, 0.2364], ["C", 0.1667, 0.1667, 0.2364], ["C", 0.3333, 0.5, 0.2364], ["C", 0.5, 0.8333, 0.2364], ["C", 0.5, 0.3333, 0.2364], ["C", 0.6667, 0.6667, 0.2364], ["C", 0.8333, 0.0, 0.2364], ["C", 0.6667, 0.1667, 0.2364], ["C", 0.8333, 0.5, 0.2364], ["C", 0.0, 0.8333, 0.2364], ["C", 0.0, 0.3333, 0.2364], ["H", 0.1667, 0.6667, 0.26], ["H", 0.3333, 0.0, 0.26], ["H", 0.1667, 0.1667, 0.26], ["H", 0.3333, 0.5, 0.26], ["H", 0.5, 0.8333, 0.26], ["H", 0.5, 0.3333, 0.26], ["H", 0.6667, 0.6667, 0.26], ["H", 0.8333, 0.0, 0.26], ["H", 0.6667, 0.1667, 0.26], ["H", 0.8333, 0.5, 0.26], ["H", 0.0, 0.8333, 0.26], ["H", 0.0, 0.3333, 0.26], ["N", 0.6948, 0.7164, 0.6937], ["O", 0.004, 0.5043, 0.9652], ["O", 0.5005, 0.9693, 0.8146], ["O", 0.3351, 0.1701, 0.9649], ["Hf", 0.846, 0.976, 0.6672], ["Hf", 0.5803, 0.7569, 0.8706], ["O", 0.6348, 0.826, 0.9638], ["Hf", 0.0236, 0.2029, 0.7379], ["O", 0.14, 0.5934, 0.8972], ["O", 0.7597, 0.2427, 0.8705], ["O", 0.4909, 0.6447, 0.7455], ["Hf", 0.8864, 0.7437, 0.7162], ["O", 0.9676, 0.3191, 0.9089], ["O", 0.3689, 0.5296, 0.6945], ["N", 0.6858, 0.9589, 0.859], ["O", 0.8357, 0.1429, 0.6444], ["O", 0.2004, 0.1907, 0.903], ["O", 0.8642, 0.1933, 0.7629], ["Sr", 0.9212, 0.3638, 0.679], ["O", 0.182, 0.1647, 0.6937], ["Hf", 0.2725, 0.5529, 0.7352], ["Hf", 0.2727, 0.8442, 0.7452], ["O", 0.142, 0.7671, 0.8463], ["O", 0.5203, 0.8464, 0.6931], ["Sr", 0.6145, 0.4845, 0.7499], ["O", 0.4122, 0.0203, 0.879], ["Sr", 0.2515, 0.3054, 0.8036], ["N", 0.0728, 0.4006, 0.8482], ["O", 0.5304, 0.256, 0.8454], ["O", 0.1039, 0.3699, 0.7111], ["Hf", 0.5826, 0.0846, 0.8518], ["O", 0.8287, 0.5221, 0.8453], ["O", 0.1807, 0.8392, 0.6425], ["Hf", 0.0175, 0.8359, 0.9424], ["O", 0.8313, 0.6647, 0.9622], ["N", 0.6687, 0.336, 0.6462], ["N", 0.2336, 0.6991, 0.7118], ["N", 0.4073, 0.4338, 0.8569], ["O", 0.4452, 0.7784, 0.9031], ["Hf", 0.3179, 0.3042, 0.9371], ["Sr", 0.9776, 0.1353, 0.8722], ["Hf", 0.5222, 0.6839, 0.6676], ["O", 0.1555, 0.3931, 0.7656], ["N", 0.5039, 0.5033, 0.6448], ["Sr", 0.7076, 0.2062, 0.926], ["O", 0.6762, 0.8424, 0.6397], ["O", 0.0177, 0.5224, 0.6416], ["O", 0.3727, 0.7037, 0.8483], ["O", 0.7146, 0.34, 0.7674], ["O", 0.6743, 0.1904, 0.7042], ["O", 0.1675, 0.3385, 0.964], ["Hf", 0.0419, 0.9165, 0.7765], ["O", 0.708, 0.6948, 0.843], ["O", 0.984, 0.8968, 0.689], ["Hf", 0.5947, 0.4663, 0.8355], ["O", 0.3361, 0.1762, 0.6424], ["Sr", 0.7031, 0.8961, 0.8021], ["Hf", 0.3212, 0.8167, 0.6752], ["N", 0.4957, 0.5018, 0.9603], ["Hf", 0.3187, 0.3517, 0.6718], ["Hf", 0.6439, 0.831, 0.728], ["O", 0.1686, 0.828, 0.9653], ["Hf", 0.9262, 0.4395, 0.874], ["Sr", 0.9615, 0.445, 0.7879], ["Hf", 0.4874, 0.6758, 0.9375], ["Hf", 0.5314, 0.1713, 0.6741], ["O", 0.8261, 0.6601, 0.6413], ["O", 0.6369, 0.67, 0.9083], ["Hf", 0.299, 0.8049, 0.8118], ["O", 0.4896, 0.0036, 0.644], ["N", 0.3187, 0.9955, 0.6944], ["Hf", 0.3185, 0.1465, 0.724], ["O", 0.1169, 0.8565, 0.9033], ["O", 0.8253, 0.1714, 0.9638], ["O", 0.3161, 0.6521, 0.9638], ["O", 0.1781, 0.3394, 0.6418], ["O", 0.9372, 0.6832, 0.7946], ["N", 0.0079, 0.9941, 0.96], ["O", 0.6058, 0.9468, 0.7568], ["Hf", 0.1584, 0.9983, 0.664], ["O", 0.4312, 0.0721, 0.7488], ["Hf", 0.9305, 0.7379, 0.8336], ["Hf", 0.3461, 0.2147, 0.871], ["O", 0.3, 0.4821, 0.9153], ["Hf", 0.6687, 0.502, 0.9311], ["Hf", 0.6868, 0.5126, 0.6687], ["O", 0.353, 0.6905, 0.6425], ["Hf", 0.6614, 0.1584, 0.7478], ["O", 0.8155, 0.8125, 0.7521], ["O", 0.943, 0.9206, 0.8144], ["O", 0.4927, 0.3331, 0.9118], ["O", 0.0694, 0.8085, 0.741], ["O", 0.2199, 0.917, 0.7908], ["O", 0.8505, 0.0436, 0.7097], ["Hf", 0.1111, 0.4603, 0.9356], ["O", 0.8194, 0.4885, 0.9082], ["O", 0.517, 0.4482, 0.7971], ["N", 0.008, 0.0144, 0.6398], ["N", 0.2688, 0.6952, 0.7742], ["Hf", 0.2529, 0.8089, 0.8857], ["N", 0.48, 0.3164, 0.6995], ["O", 0.1878, 0.1356, 0.8443], ["Hf", 0.2623, 0.5049, 0.8688], ["N", 0.1493, 0.1177, 0.756], ["O", 0.666, 0.3536, 0.9629], ["O", 0.8159, 0.5397, 0.7049]]}, "structure_after_r2scan": {"lattice_angstrom": [[9.228, 5.328, 0.0], [-9.228, 5.328, 0.0], [0.0, 0.0, 45.276]], "sites_fractional": [["Si", 0.0033, 0.5036, 0.6069], ["Si", 0.1685, 0.8319, 0.6048], ["Si", 0.0018, 0.0022, 0.6031], ["Si", 0.1671, 0.3345, 0.6055], ["Si", 0.3354, 0.6698, 0.6051], ["Si", 0.3354, 0.17, 0.6046], ["Si", 0.5027, 0.5006, 0.606], ["Si", 0.6699, 0.8354, 0.6025], ["Si", 0.5006, 0.0021, 0.6067], ["Si", 0.6715, 0.3359, 0.6077], ["Si", 0.8351, 0.6665, 0.6049], ["Si", 0.8348, 0.1612, 0.6074], ["C", 0.1697, 0.668, 0.5913], ["C", 0.3346, 0.0016, 0.5919], ["C", 0.1701, 0.17, 0.5906], ["C", 0.3356, 0.5023, 0.5922], ["C", 0.5016, 0.8366, 0.5915], ["C", 0.5037, 0.3346, 0.5922], ["C", 0.6678, 0.6667, 0.591], ["C", 0.8347, 0.0007, 0.59], ["C", 0.6692, 0.1672, 0.5936], ["C", 0.8351, 0.5002, 0.5918], ["C", 0.0024, 0.8328, 0.5913], ["C", 0.9991, 0.3322, 0.5929], ["Si", 0.1669, 0.6666, 0.5498], ["Si", 0.3336, 0.0003, 0.5499], ["Si", 0.1675, 0.1676, 0.5494], ["Si", 0.3337, 0.5004, 0.5501], ["Si", 0.4999, 0.8343, 0.5497], ["Si", 0.501, 0.3337, 0.5501], ["Si", 0.6666, 0.666, 0.5495], ["Si", 0.8335, 0.0007, 0.5491], ["Si", 0.6674, 0.167, 0.5507], ["Si", 0.8333, 0.4994, 0.5502], ["Si", 0.0004, 0.8326, 0.5496], ["Si", 0.9991, 0.3327, 0.5506], ["C", 0.1667, 0.5, 0.5359], ["C", 0.3333, 0.8333, 0.5359], ["C", 0.1667, 1.0, 0.5359], ["C", 0.3333, 0.3333, 0.5359], ["C", 0.5, 0.6667, 0.5359], ["C", 0.5, 0.1667, 0.5359], ["C", 0.6667, 0.5, 0.5359], ["C", 0.8333, 0.8333, 0.5359], ["C", 0.6667, 1.0, 0.5359], ["C", 0.8333, 0.3333, 0.5359], ["C", 0.0, 0.6667, 0.5359], ["C", 0.0, 0.1667, 0.5359], ["Si", 0.1667, 0.5, 0.494], ["Si", 0.3333, 0.8333, 0.494], ["Si", 0.1667, 1.0, 0.494], ["Si", 0.3333, 0.3333, 0.494], ["Si", 0.5, 0.6667, 0.494], ["Si", 0.5, 0.1667, 0.494], ["Si", 0.6667, 0.5, 0.494], ["Si", 0.8333, 0.8333, 0.494], ["Si", 0.6667, 1.0, 0.494], ["Si", 0.8333, 0.3333, 0.494], ["Si", 0.0, 0.6667, 0.494], ["Si", 0.0, 0.1667, 0.494], ["C", 0.1667, 0.6667, 0.4801], ["C", 0.3333, 0.0, 0.4801], ["C", 0.1667, 0.1667, 0.4801], ["C", 0.3333, 0.5, 0.4801], ["C", 0.5, 0.8333, 0.4801], ["C", 0.5, 0.3333, 0.4801], ["C", 0.6667, 0.6667, 0.4801], ["C", 0.8333, 0.0, 0.4801], ["C", 0.6667, 0.1667, 0.4801], ["C", 0.8333, 0.5, 0.4801], ["C", 0.0, 0.8333, 0.4801], ["C", 0.0, 0.3333, 0.4801], ["Si", 0.1667, 0.6667, 0.4384], ["Si", 0.3333, 0.0, 0.4384], ["Si", 0.1667, 0.1667, 0.4384], ["Si", 0.3333, 0.5, 0.4384], ["Si", 0.5, 0.8333, 0.4384], ["Si", 0.5, 0.3333, 0.4384], ["Si", 0.6667, 0.6667, 0.4384], ["Si", 0.8333, 0.0, 0.4384], ["Si", 0.6667, 0.1667, 0.4384], ["Si", 0.8333, 0.5, 0.4384], ["Si", 0.0, 0.8333, 0.4384], ["Si", 0.0, 0.3333, 0.4384], ["C", 1.0, 0.5, 0.4247], ["C", 0.1667, 0.8333, 0.4247], ["C", 0.0, 0.0, 0.4247], ["C", 0.1667, 0.3333, 0.4247], ["C", 0.3333, 0.6667, 0.4247], ["C", 0.3333, 0.1667, 0.4247], ["C", 0.5, 0.5, 0.4247], ["C", 0.6667, 0.8333, 0.4247], ["C", 0.5, 1.0, 0.4247], ["C", 0.6667, 0.3333, 0.4247], ["C", 0.8333, 0.6667, 0.4247], ["C", 0.8333, 0.1667, 0.4247], ["Si", 1.0, 0.5, 0.3828], ["Si", 0.1667, 0.8333, 0.3828], ["Si", 0.0, 0.0, 0.3828], ["Si", 0.1667, 0.3333, 0.3828], ["Si", 0.3333, 0.6667, 0.3828], ["Si", 0.3333, 0.1667, 0.3828], ["Si", 0.5, 0.5, 0.3828], ["Si", 0.6667, 0.8333, 0.3828], ["Si", 0.5, 1.0, 0.3828], ["Si", 0.6667, 0.3333, 0.3828], ["Si", 0.8333, 0.6667, 0.3828], ["Si", 0.8333, 0.1667, 0.3828], ["C", 0.1667, 0.6667, 0.3689], ["C", 0.3333, 0.0, 0.3689], ["C", 0.1667, 0.1667, 0.3689], ["C", 0.3333, 0.5, 0.3689], ["C", 0.5, 0.8333, 0.3689], ["C", 0.5, 0.3333, 0.3689], ["C", 0.6667, 0.6667, 0.3689], ["C", 0.8333, 0.0, 0.3689], ["C", 0.6667, 0.1667, 0.3689], ["C", 0.8333, 0.5, 0.3689], ["C", 0.0, 0.8333, 0.3689], ["C", 0.0, 0.3333, 0.3689], ["H", 0.1667, 0.6667, 0.3453], ["H", 0.3333, 0.0, 0.3453], ["H", 0.1667, 0.1667, 0.3453], ["H", 0.3333, 0.5, 0.3453], ["H", 0.5, 0.8333, 0.3453], ["H", 0.5, 0.3333, 0.3453], ["H", 0.6667, 0.6667, 0.3453], ["H", 0.8333, 0.0, 0.3453], ["H", 0.6667, 0.1667, 0.3453], ["H", 0.8333, 0.5, 0.3453], ["H", 0.0, 0.8333, 0.3453], ["H", 0.0, 0.3333, 0.3453], ["Si", 0.9967, 0.4976, 0.0006], ["Si", 0.1638, 0.8288, 0.0003], ["Si", 0.9989, 0.9995, 0.9971], ["Si", 0.1635, 0.3305, 0.0006], ["Si", 0.3259, 0.6611, 0.9996], ["Si", 0.3319, 0.1667, 0.0004], ["Si", 0.4974, 0.498, 0.9981], ["Si", 0.6651, 0.8337, 0.9989], ["Si", 0.4985, 0.9994, 0.0079], ["Si", 0.6641, 0.3358, 0.9987], ["Si", 0.8306, 0.6647, 0.9996], ["Si", 0.8323, 0.164, 0.9985], ["C", 0.1644, 0.6646, 0.0142], ["C", 0.3303, 0.998, 0.0138], ["C", 0.1646, 0.1649, 0.0137], ["C", 0.3318, 0.4987, 0.0135], ["C", 0.4958, 0.8301, 0.0135], ["C", 0.4987, 0.3332, 0.0137], ["C", 0.6644, 0.666, 0.0128], ["C", 0.8314, 0.998, 0.0129], ["C", 0.6653, 0.1681, 0.0132], ["C", 0.8307, 0.4989, 0.0136], ["C", 0.998, 0.8313, 0.0133], ["C", 0.9975, 0.3312, 0.0139], ["Si", 0.1658, 0.6657, 0.0556], ["Si", 0.3322, 0.9997, 0.0564], ["Si", 0.1658, 0.1665, 0.0552], ["Si", 0.3329, 0.4994, 0.0552], ["Si", 0.4992, 0.832, 0.0562], ["Si", 0.4999, 0.3343, 0.0552], ["Si", 0.6667, 0.6666, 0.0549], ["Si", 0.8339, 0.9994, 0.0547], ["Si", 0.6671, 0.1677, 0.056], ["Si", 0.8327, 0.5001, 0.0553], ["Si", 0.9989, 0.8325, 0.0551], ["Si", 0.9998, 0.3325, 0.0554], ["C", 0.1667, 0.5, 0.0694], ["C", 0.3333, 0.8333, 0.0694], ["C", 0.1667, 1.0, 0.0694], ["C", 0.3333, 0.3333, 0.0694], ["C", 0.5, 0.6667, 0.0694], ["C", 0.5, 0.1667, 0.0694], ["C", 0.6667, 0.5, 0.0694], ["C", 0.8333, 0.8333, 0.0694], ["C", 0.6667, 1.0, 0.0694], ["C", 0.8333, 0.3333, 0.0694], ["C", 0.0, 0.6667, 0.0694], ["C", 0.0, 0.1667, 0.0694], ["Si", 0.1667, 0.5, 0.1112], ["Si", 0.3333, 0.8333, 0.1112], ["Si", 0.1667, 1.0, 0.1112], ["Si", 0.3333, 0.3333, 0.1112], ["Si", 0.5, 0.6667, 0.1112], ["Si", 0.5, 0.1667, 0.1112], ["Si", 0.6667, 0.5, 0.1112], ["Si", 0.8333, 0.8333, 0.1112], ["Si", 0.6667, 1.0, 0.1112], ["Si", 0.8333, 0.3333, 0.1112], ["Si", 0.0, 0.6667, 0.1112], ["Si", 0.0, 0.1667, 0.1112], ["C", 0.1667, 0.6667, 0.1252], ["C", 0.3333, 0.0, 0.1252], ["C", 0.1667, 0.1667, 0.1252], ["C", 0.3333, 0.5, 0.1252], ["C", 0.5, 0.8333, 0.1252], ["C", 0.5, 0.3333, 0.1252], ["C", 0.6667, 0.6667, 0.1252], ["C", 0.8333, 0.0, 0.1252], ["C", 0.6667, 0.1667, 0.1252], ["C", 0.8333, 0.5, 0.1252], ["C", 0.0, 0.8333, 0.1252], ["C", 0.0, 0.3333, 0.1252], ["Si", 0.1667, 0.6667, 0.1668], ["Si", 0.3333, 0.0, 0.1668], ["Si", 0.1667, 0.1667, 0.1668], ["Si", 0.3333, 0.5, 0.1668], ["Si", 0.5, 0.8333, 0.1668], ["Si", 0.5, 0.3333, 0.1668], ["Si", 0.6667, 0.6667, 0.1668], ["Si", 0.8333, 0.0, 0.1668], ["Si", 0.6667, 0.1667, 0.1668], ["Si", 0.8333, 0.5, 0.1668], ["Si", 0.0, 0.8333, 0.1668], ["Si", 0.0, 0.3333, 0.1668], ["C", 1.0, 0.5, 0.1806], ["C", 0.1667, 0.8333, 0.1806], ["C", 0.0, 0.0, 0.1806], ["C", 0.1667, 0.3333, 0.1806], ["C", 0.3333, 0.6667, 0.1806], ["C", 0.3333, 0.1667, 0.1806], ["C", 0.5, 0.5, 0.1806], ["C", 0.6667, 0.8333, 0.1806], ["C", 0.5, 1.0, 0.1806], ["C", 0.6667, 0.3333, 0.1806], ["C", 0.8333, 0.6667, 0.1806], ["C", 0.8333, 0.1667, 0.1806], ["Si", 1.0, 0.5, 0.2224], ["Si", 0.1667, 0.8333, 0.2224], ["Si", 0.0, 0.0, 0.2224], ["Si", 0.1667, 0.3333, 0.2224], ["Si", 0.3333, 0.6667, 0.2224], ["Si", 0.3333, 0.1667, 0.2224], ["Si", 0.5, 0.5, 0.2224], ["Si", 0.6667, 0.8333, 0.2224], ["Si", 0.5, 1.0, 0.2224], ["Si", 0.6667, 0.3333, 0.2224], ["Si", 0.8333, 0.6667, 0.2224], ["Si", 0.8333, 0.1667, 0.2224], ["C", 0.1667, 0.6667, 0.2364], ["C", 0.3333, 0.0, 0.2364], ["C", 0.1667, 0.1667, 0.2364], ["C", 0.3333, 0.5, 0.2364], ["C", 0.5, 0.8333, 0.2364], ["C", 0.5, 0.3333, 0.2364], ["C", 0.6667, 0.6667, 0.2364], ["C", 0.8333, 0.0, 0.2364], ["C", 0.6667, 0.1667, 0.2364], ["C", 0.8333, 0.5, 0.2364], ["C", 0.0, 0.8333, 0.2364], ["C", 0.0, 0.3333, 0.2364], ["H", 0.1667, 0.6667, 0.26], ["H", 0.3333, 0.0, 0.26], ["H", 0.1667, 0.1667, 0.26], ["H", 0.3333, 0.5, 0.26], ["H", 0.5, 0.8333, 0.26], ["H", 0.5, 0.3333, 0.26], ["H", 0.6667, 0.6667, 0.26], ["H", 0.8333, 0.0, 0.26], ["H", 0.6667, 0.1667, 0.26], ["H", 0.8333, 0.5, 0.26], ["H", 0.0, 0.8333, 0.26], ["H", 0.0, 0.3333, 0.26], ["N", 0.6946, 0.7258, 0.6933], ["O", 0.0031, 0.5001, 0.9647], ["O", 0.5275, 0.9735, 0.8143], ["O", 0.334, 0.1638, 0.9647], ["Hf", 0.8407, 0.9627, 0.6681], ["Hf", 0.603, 0.7537, 0.8698], ["O", 0.6342, 0.8223, 0.9634], ["Hf", 0.015, 0.1945, 0.7409], ["O", 0.1463, 0.6003, 0.8986], ["O", 0.7832, 0.2421, 0.8665], ["O", 0.4771, 0.6261, 0.7444], ["Hf", 0.8965, 0.7577, 0.7215], ["O", 0.9743, 0.3222, 0.909], ["O", 0.3576, 0.5244, 0.693], ["N", 0.7046, 0.9575, 0.8598], ["O", 0.8319, 0.1341, 0.6438], ["O", 0.2056, 0.1863, 0.901], ["O", 0.8342, 0.1358, 0.7661], ["Sr", 0.9228, 0.3463, 0.677], ["O", 0.1805, 0.1615, 0.6931], ["Hf", 0.2586, 0.5431, 0.7345], ["Hf", 0.3086, 0.8557, 0.7472], ["O", 0.16, 0.7687, 0.8464], ["O", 0.5145, 0.8435, 0.6911], ["Sr", 0.612, 0.4667, 0.7489], ["O", 0.4256, 0.0051, 0.8805], ["Sr", 0.2725, 0.3473, 0.8041], ["N", 0.1006, 0.4176, 0.8488], ["O", 0.5436, 0.253, 0.8474], ["O", 0.0936, 0.3588, 0.7126], ["Hf", 0.5963, 0.0784, 0.8526], ["O", 0.8503, 0.5203, 0.8423], ["O", 0.1796, 0.8386, 0.6422], ["Hf", 0.0103, 0.8345, 0.9421], ["O", 0.8314, 0.6614, 0.9622], ["N", 0.6698, 0.339, 0.6465], ["N", 0.2356, 0.7022, 0.714], ["N", 0.4287, 0.4428, 0.8578], ["O", 0.4427, 0.7441, 0.8989], ["Hf", 0.3162, 0.2954, 0.9366], ["Sr", 0.9915, 0.1421, 0.8692], ["Hf", 0.5182, 0.6817, 0.6669], ["O", 0.1286, 0.3867, 0.7669], ["N", 0.506, 0.5023, 0.6448], ["Sr", 0.7178, 0.2074, 0.9254], ["O", 0.6723, 0.8376, 0.6391], ["O", 0.0144, 0.5192, 0.6418], ["O", 0.4084, 0.6993, 0.8429], ["O", 0.7392, 0.3442, 0.7658], ["O", 0.6774, 0.1919, 0.7045], ["O", 0.1676, 0.3342, 0.9637], ["Hf", 0.0939, 0.9452, 0.7819], ["O", 0.7287, 0.691, 0.8438], ["O", 0.9815, 0.8886, 0.6896], ["Hf", 0.615, 0.464, 0.8362], ["O", 0.3328, 0.1722, 0.6421], ["Sr", 0.731, 0.916, 0.8004], ["Hf", 0.3176, 0.8129, 0.6753], ["N", 0.4951, 0.4952, 0.9598], ["Hf", 0.3196, 0.3484, 0.671], ["Hf", 0.6274, 0.8151, 0.7282], ["O", 0.1647, 0.8266, 0.9641], ["Hf", 0.9416, 0.4396, 0.8737], ["Sr", 0.9705, 0.4639, 0.7913], ["Hf", 0.4922, 0.6684, 0.9371], ["Hf", 0.5336, 0.1704, 0.6739], ["O", 0.8255, 0.6603, 0.641], ["O", 0.6505, 0.6668, 0.9093], ["Hf", 0.324, 0.7998, 0.8134], ["O", 0.4888, 0.0037, 0.6435], ["N", 0.3236, 0.9953, 0.6943], ["Hf", 0.3159, 0.145, 0.7234], ["O", 0.0975, 0.8548, 0.9007], ["O", 0.8231, 0.1651, 0.9638], ["O", 0.3196, 0.6513, 0.9629], ["O", 0.1758, 0.3358, 0.6415], ["O", 0.9662, 0.7041, 0.7947], ["N", 0.0063, 0.9928, 0.9601], ["O", 0.5431, 0.9236, 0.7504], ["Hf", 0.1548, 0.9948, 0.6642], ["O", 0.4442, 0.1042, 0.7499], ["Hf", 0.9453, 0.7421, 0.8345], ["Hf", 0.358, 0.2251, 0.8697], ["O", 0.3019, 0.4735, 0.9157], ["Hf", 0.6709, 0.4954, 0.931], ["Hf", 0.6933, 0.5187, 0.6696], ["O", 0.35, 0.6889, 0.6419], ["Hf", 0.6595, 0.1546, 0.7477], ["O", 0.7909, 0.8061, 0.7529], ["O", 0.9638, 0.9276, 0.8171], ["O", 0.4937, 0.3268, 0.912], ["O", 0.096, 0.8465, 0.743], ["O", 0.2642, 0.934, 0.7928], ["O", 0.8513, 0.0432, 0.7095], ["Hf", 0.1177, 0.4625, 0.9361], ["O", 0.8163, 0.4794, 0.9063], ["O", 0.5384, 0.4511, 0.7982], ["N", 0.0034, 0.0049, 0.64], ["N", 0.2719, 0.6911, 0.7757], ["Hf", 0.2434, 0.8129, 0.887], ["N", 0.4789, 0.3156, 0.6987], ["O", 0.2109, 0.1555, 0.8401], ["Hf", 0.2891, 0.5217, 0.8703], ["N", 0.1608, 0.1342, 0.7578], ["O", 0.6675, 0.3479, 0.9627], ["O", 0.8156, 0.5563, 0.7079]]}, "definitions": "The barrier for holes is the channel's valence edge less the insulator's, and that for electrons is the insulator's conduction edge less the channel's. By our own rule, the glass's valence edge passes over one filled level for every 20 anions, which in oxides usually puts it 0.2 to 0.7 eV under the highest, and with nitrogen can put it further. Its conduction edge passes over up to as many empty levels that are spread over fewer than ten atoms.", "run_times": ["r²SCAN and HSE06 on the channel's crystal (8 atoms): 8 s on 16 vCPUs (Intel Xeon).", "melt, quench and vibrations of the glass with PET-MAD, 6 runs (105 atoms): 1,721 to 2,619 s each on 4 vCPUs (AMD EPYC).", "r²SCAN relaxation of the glass in the DFT code, 6 runs (105 atoms): 203 to 1,195 s each on 16 vCPUs (AMD EPYC, Intel Xeon).", "levels of the glass in the DFT code, once with HSE06 and twice with dielectric-dependent PBE0, 6 runs (105 atoms): 638 to 1,924 s each on 16 vCPUs (AMD EPYC, Intel Xeon).", "melt and quench of the insulator on the channel with PET-MAD, 10 runs (274 atoms): 914 to 1,472 s each on 16 vCPUs (AMD EPYC, Intel Xeon).", "r²SCAN relaxation of the stack in the DFT code, 10 runs (370 atoms): 238 to 1,042 s each on 16 vCPUs (AMD EPYC, Intel Xeon)."]}